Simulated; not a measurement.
{"formula": "NbV3O10", "space_group": "P-4m2", "property": "shifts of the vibrations at Γ with pressure", "method": {"name": "harmonic modes at Γ, from force constants by displacements in r²SCAN+rVV10, in cells with 2% less and more volume, with the shape and atoms relaxed", "program": "The DFT code, with our own scripts for the modes and their slopes", "known_error": "In our tests on 14 insulators without moments, half of 62 measured slopes, all under 10 cm⁻¹ per GPa, were met within 0.4, and nine in ten within 1.1."}, "notes": ["A Grüneisen parameter is −d ln ν/d ln V, and a slope is that times the frequency over the bulk modulus, both at zero pressure and 0 K.", "A line whose frequency is imaginary or zero is given no shift.", "In our tests, two codes' Grüneisen parameters differed by up to 0.15 for lines above 170 cm⁻¹, and mostly by up to 0.4 for those from 90 to 150, and none under 90 was compared. For a line near 90 cm⁻¹ that pressure softens fast, they were −5.9 and −4.4.", "Polar modes are taken at their transverse frequencies.", "A negative frequency is an imaginary one.", "The remaining notes are on the crystal's structure and ground state.", "The gap in r²SCAN+rVV10 is typically 20 to 30% too narrow, by our tests."], "caution": "Some of these results are doubtful; see the notes after them.", "values": {"highest_mode_slope_cm-1_per_GPa": null, "highest_mode_gruneisen_parameter": null, "least_gruneisen_parameter_of_modes_from_50_cm-1": null, "modes": [{"frequency_cm-1": -50, "symmetry": "A2", "allowed_in": "neither Raman nor infrared", "gruneisen_parameter": null, "slope_cm-1_per_GPa": null, "kinetic_energy_and_motion": "O 100%"}, {"frequency_cm-1": -48, "symmetry": "E", "allowed_in": "Raman and infrared", "gruneisen_parameter": null, "slope_cm-1_per_GPa": null, "kinetic_energy_and_motion": "V 68%, O 23%"}, {"frequency_cm-1": 92, "symmetry": "B2", "allowed_in": "Raman and infrared", "gruneisen_parameter": null, "slope_cm-1_per_GPa": null, "kinetic_energy_and_motion": "Nb 37%, O 36%, V 27%"}, {"frequency_cm-1": 129, "symmetry": "E", "allowed_in": "Raman and infrared", "gruneisen_parameter": null, "slope_cm-1_per_GPa": null, "kinetic_energy_and_motion": "O 77%, V 23%"}, {"frequency_cm-1": 173, "symmetry": "E", "allowed_in": "Raman and infrared", "gruneisen_parameter": null, "slope_cm-1_per_GPa": null, "kinetic_energy_and_motion": "O 71%, Nb 27%"}, {"frequency_cm-1": 176, "symmetry": "E", "allowed_in": "Raman and infrared", "gruneisen_parameter": null, "slope_cm-1_per_GPa": null, "kinetic_energy_and_motion": "O 62%, V 24%"}, {"frequency_cm-1": 185, "symmetry": "A1", "allowed_in": "Raman", "gruneisen_parameter": null, "slope_cm-1_per_GPa": null, "kinetic_energy_and_motion": "V 67%, O 33%"}, {"frequency_cm-1": 231, "symmetry": "B2", "allowed_in": "Raman and infrared", "gruneisen_parameter": null, "slope_cm-1_per_GPa": null, "kinetic_energy_and_motion": "V 60%, O 23%, Nb 17%"}, {"frequency_cm-1": 253, "symmetry": "B1", "allowed_in": "Raman", "gruneisen_parameter": null, "slope_cm-1_per_GPa": null, "kinetic_energy_and_motion": "O 100%"}, {"frequency_cm-1": 263, "symmetry": "E", "allowed_in": "Raman and infrared", "gruneisen_parameter": null, "slope_cm-1_per_GPa": null, "kinetic_energy_and_motion": "O 89%"}, {"frequency_cm-1": 320, "symmetry": "A2", "allowed_in": "neither Raman nor infrared", "gruneisen_parameter": null, "slope_cm-1_per_GPa": null, "kinetic_energy_and_motion": "O 100%"}, {"frequency_cm-1": 325, "symmetry": "E", "allowed_in": "Raman and infrared", "gruneisen_parameter": null, "slope_cm-1_per_GPa": null, "kinetic_energy_and_motion": "O 76%, V 23%"}, {"frequency_cm-1": 359, "symmetry": "E", "allowed_in": "Raman and infrared", "gruneisen_parameter": null, "slope_cm-1_per_GPa": null, "kinetic_energy_and_motion": "O 73%, V 27%"}, {"frequency_cm-1": 361, "symmetry": "B2", "allowed_in": "Raman and infrared", "gruneisen_parameter": null, "slope_cm-1_per_GPa": null, "kinetic_energy_and_motion": "O 98%; stretches V–O"}, {"frequency_cm-1": 393, "symmetry": "E", "allowed_in": "Raman and infrared", "gruneisen_parameter": null, "slope_cm-1_per_GPa": null, "kinetic_energy_and_motion": "O 98%"}, {"frequency_cm-1": 416, "symmetry": "B1", "allowed_in": "Raman", "gruneisen_parameter": null, "slope_cm-1_per_GPa": null, "kinetic_energy_and_motion": "O 100%"}, {"frequency_cm-1": 448, "symmetry": "A1", "allowed_in": "Raman", "gruneisen_parameter": null, "slope_cm-1_per_GPa": null, "kinetic_energy_and_motion": "O 99%"}, {"frequency_cm-1": 476, "symmetry": "E", "allowed_in": "Raman and infrared", "gruneisen_parameter": null, "slope_cm-1_per_GPa": null, "kinetic_energy_and_motion": "O 69%, V 29%; stretches V–O"}, {"frequency_cm-1": 522, "symmetry": "B2", "allowed_in": "Raman and infrared", "gruneisen_parameter": null, "slope_cm-1_per_GPa": null, "kinetic_energy_and_motion": "O 77%"}, {"frequency_cm-1": 522, "symmetry": "A1", "allowed_in": "Raman", "gruneisen_parameter": null, "slope_cm-1_per_GPa": null, "kinetic_energy_and_motion": "O 91%"}, {"frequency_cm-1": 606, "symmetry": "B2", "allowed_in": "Raman and infrared", "gruneisen_parameter": null, "slope_cm-1_per_GPa": null, "kinetic_energy_and_motion": "O 64%, V 26%; stretches V–O"}, {"frequency_cm-1": 665, "symmetry": "E", "allowed_in": "Raman and infrared", "gruneisen_parameter": null, "slope_cm-1_per_GPa": null, "kinetic_energy_and_motion": "O 70%, Nb 23%"}, {"frequency_cm-1": 725, "symmetry": "E", "allowed_in": "Raman and infrared", "gruneisen_parameter": null, "slope_cm-1_per_GPa": null, "kinetic_energy_and_motion": "O 53%, V 47%; stretches V–O"}, {"frequency_cm-1": 884, "symmetry": "A1", "allowed_in": "Raman", "gruneisen_parameter": null, "slope_cm-1_per_GPa": null, "kinetic_energy_and_motion": "O 100%; stretches V–O"}, {"frequency_cm-1": 912, "symmetry": "B2", "allowed_in": "Raman and infrared", "gruneisen_parameter": null, "slope_cm-1_per_GPa": null, "kinetic_energy_and_motion": "O 84%; stretches V–O"}, {"frequency_cm-1": 932, "symmetry": "A1", "allowed_in": "Raman", "gruneisen_parameter": null, "slope_cm-1_per_GPa": null, "kinetic_energy_and_motion": "O 98%; stretches V–O"}, {"frequency_cm-1": 980, "symmetry": "A1", "allowed_in": "Raman", "gruneisen_parameter": null, "slope_cm-1_per_GPa": null, "kinetic_energy_and_motion": "O 79%, V 21%; stretches V–O"}, {"frequency_cm-1": 983, "symmetry": "B2", "allowed_in": "Raman and infrared", "gruneisen_parameter": null, "slope_cm-1_per_GPa": null, "kinetic_energy_and_motion": "O 79%, V 21%; stretches V–O"}], "bulk_modulus_GPa": 46, "percent_change_of_axes_for_1_percent_of_volume": {"a": 0.03, "c": 0.94}}, "structure": {"cell": {"a": 6.606, "c": 4.111}, "sites": [["Nb", "1a", 0, 0, 0], ["V", "1b", 0.5, 0.5, 0], ["V", "2g", 0, 0.5, 0.1527], ["O", "2g", 0, 0.5, 0.7663], ["O", "4j", 0.2278, 0, 0.7417], ["O", "4k", 0.2836, 0.5, 0.2299]], "relaxed_in": "r²SCAN+rVV10", "starting_structure": "a calculated one from the Materials Project"}, "ground_state": {"method": "r²SCAN+rVV10", "program": "dft", "energy_above_hull_meV_per_atom": 98, "magnetic_order": "none"}, "notes_on_the_results": {"notes": ["An imaginary frequency means that in r²SCAN+rVV10 the crystal would distort along that vibration. Moving the atoms along the vibration at 50i cm⁻¹ would lower the space group to P-4.", "No shift counts as a value, since the structure is unstable as calculated.", "Its harmonic spectrum, by frozen waves, has a mode of 157i cm⁻¹ at M, so the crystal may distort at 0 K, and all of this is for the undistorted structure."]}, "run_times": {"this_property": ["r²SCAN+rVV10 relaxation in a fixed cell, 5 runs (14 atoms, 192 k-points): from 8 s (1 step) to 20 s (5 steps) on 16 vCPUs (AMD EPYC), summing to 68 s.", "r²SCAN+rVV10 finite-difference Γ-point phonons with their ground state, 3 runs (14 atoms, 80 k-points): 36 to 80 s each on 16 vCPUs, summing to 2.9 min.", "Together these used 64 vCPU-minutes."]}}